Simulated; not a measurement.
{"formula": "HfNi5As", "space_group": "P4/mmm", "property": "electric field gradients and quadrupole couplings", "method": {"name": "r²SCAN", "program": "our DFT code", "known_error": "In our tests on 74 crystals, 83 quadrupole couplings of various elements lay typically 10% from the measured ones, and within 25% four times in five, though small ones can be far off."}, "notes": ["The gradients are for atoms at rest. Vzz is the tensor's principal value of largest size. A coupling is the size of eQVzz/h, for the isotope's tabulated quadrupole moment Q (Stone, IAEA, INDC(NDS)-0833, 2021). A site's number counts its element's sites in the structure's order.", "Spin–orbit coupling is left out, which can move the gradients at and beside Hf. In our tests it moved some heavy elements' by next to nothing, and Bi's in Bi₂Se₃ by over half."], "caution": "Some of these results are doubtful; see the notes after them.", "values": {"sites": {"Hf": {"Vzz_1e21_V_per_m2": 2.53, "asymmetry": 0.0, "isotope": "177Hf", "quadrupole_coupling_size_MHz": 206, "highest_NQR_line_MHz": 44.2}, "Ni1": {"Vzz_1e21_V_per_m2": -2.0, "asymmetry": 0.0, "isotope": "61Ni", "quadrupole_coupling_size_MHz": 7.85, "highest_NQR_line_MHz": 3.92}, "Ni2": {"Vzz_1e21_V_per_m2": -0.31, "asymmetry": 0.08, "isotope": "61Ni", "quadrupole_coupling_size_MHz": 1.23, "highest_NQR_line_MHz": 0.616}, "As": {"Vzz_1e21_V_per_m2": 8.26, "asymmetry": 0.0, "Vzz_axis": "along c", "isotope": "75As", "quadrupole_coupling_size_MHz": 62.1, "highest_NQR_line_MHz": 31.0}}}, "structure": {"cell": {"a": 3.718, "c": 6.543}, "sites": [["Hf", "1a", 0, 0, 0], ["Ni", "1c", 0.5, 0.5, 0], ["Ni", "4i", 0, 0.5, 0.2832], ["As", "1d", 0.5, 0.5, 0.5]], "relaxed_in": "r²SCAN", "starting_structure": "a calculated one from the Alexandria database"}, "ground_state": {"method": "r²SCAN", "program": "our DFT code", "energy_above_hull_meV_per_atom": 53, "magnetic_order": "none"}, "notes_on_the_results": {"notes": ["By Löwdin's projections, As's p orbital along the axis of Vzz holds 1.23 electrons, and the two across it 1.36 each on average. These counts move charge from anions to cations, so they compare only between sites with like neighbours, and to about 0.03 electron. In our tests an imbalance of under 0.2 electron followed the gradient poorly.", "The gradient at Ni1 and Ni2 is less sure than the known error says. In our repeats of gradients over 0.3 × 10²¹ V/m² that passed our other checks, our DFT code's and VASP's sizes differed by over a quarter at 17 of 48 sites of Ni and 12 of 44 of Ir, against 4% of all others.", "At Hf, Ni1 and Ni2, a coarser mesh of k-points may change the gradient by up to a quarter, or by 0.04 × 10²¹ V/m² where it is small."]}, "run_times": {"this_property": ["Our DFT code, r²SCAN single point with electric field gradients (7 atoms, 4,356 k-points): 18 s on 16 vCPUs (AMD EPYC).", "Our DFT code, r²SCAN single point with electric field gradients (7 atoms, 2,016 k-points): 29 s on 4 vCPUs (AMD EPYC).", "Our DFT code, r²SCAN single point (7 atoms, 968 k-points): 22 s on 4 vCPUs (AMD EPYC).", "Together these used 8.2 vCPU-minutes."]}}